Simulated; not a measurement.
{"formula": "La7Sn3C2", "space_group": "Cmmm", "property": "plasma frequency and Fermi velocity", "method": {"name": "r²SCAN", "program": "The DFT code and BoltzTraP2 26.3.1", "known_error": "In our tests on 28 metals, its plasma frequencies missed the measured ones by 13% in the median and were mostly too high, most of all in the magnets Fe and FeSn, at 1.7 and 2.6 times the measured."}, "notes": ["BoltzTraP2 interpolated the bands from 741 irreducible k-points. The sums over the Fermi surface are at 300 K, without spin–orbit coupling. The plasma frequency is Drude's, unscreened. All electrons are taken to have one mean free path λ, which isn't calculated. Correlations that make electrons heavier are left out."], "values": {"plasma_frequency_eV": 1.91, "rms_fermi_velocity_1e5_m_per_s": 2.61, "resistivity_times_mean_free_path_1e-16_ohm_m2": 39.0, "lowest_plasma_frequency_eV": 1.85, "highest_plasma_frequency_eV": 1.99, "resistivity_times_mean_free_path_along_best_axis_1e-16_ohm_m2": 35.4, "resistivity_times_mean_free_path_along_worst_axis_1e-16_ohm_m2": 41.5}, "structure": {"cell": {"a": 5.263, "b": 26.17, "c": 5.055}, "sites": [["La", "2a", 0, 0, 0], ["La", "4i", 0, 0.2013, 0], ["La", "4i", 0, 0.3966, 0], ["La", "4j", 0, 0.0956, 0.5], ["Sn", "2c", 0.5, 0, 0.5], ["Sn", "4j", 0, 0.3113, 0.5], ["C", "4i", 0, 0.1061, 0]], "relaxed_in": "r²SCAN", "starting_structure": "a calculated one from the Alexandria database"}, "ground_state": {"method": "r²SCAN", "program": "dft", "energy_above_hull_meV_per_atom": 48, "magnetic_order": "none"}, "notes_on_the_results": {"notes": ["The plasma frequency is 1.99 eV along a, 1.88 along b and 1.85 along c, with a root mean square of 1.91. On their own k-mesh, these sums have 0.59 states per eV and atom at the Fermi level.", "The resistivity times λ is 35.4 × 10⁻¹⁶ Ω m² along a, 40.5 along c and 41.5 along b, with a harmonic mean of 39.0."]}, "run_times": {"this_property": ["r²SCAN single point with band energies, 7 runs (12 atoms, 128 k-points): from 16 s (bands at 50 k-points) to 54 s (bands at 741 k-points) on 16 vCPUs (AMD EPYC), summing to 4.8 min.", "BoltzTraP2, band interpolation and Boltzmann transport, 4 runs (12 atoms, 10 bands): from 3 s (50 irreducible k-points) to 5 s (741 irreducible k-points) on 4 vCPUs (AMD EPYC), summing to 14 s.", "Together these used 78 vCPU-minutes."]}}